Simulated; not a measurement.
{"material": "amorphous Hf₇₉Al₂₁ oxide", "family": "amorphous high-κ oxides", "design": {"base": "Hf", "second": "Al", "second_percent": 21, "third": null, "third_percent": 0, "fourth": null, "fourth_percent": 0, "nitrogen": 0}, "nominal_atomic_percent": {"Al": 7.25, "Hf": 27.29, "O": 65.46}, "method": "One cell of this glass, which learned potentials quenched from the melt and DFT then relaxed. One cell's values scatter about the glass's. Springs kept the hot anions from pairing. So fast a quench leaves more disorder than a real glass has, and the composition may really crystallise or unmix. VASP then calculated the cells in r²SCAN+rVV10 at one k-point, without spin. A cell counts as relaxed if no force is over 0.15 eV/Å. A learned potential proposes how the ions follow a strain or a field, and directions in which it slides are pinned. That can leave one cell's modulus a fifth too high. The moduli are Voigt's averages, an upper bound. Neighbours are counted within 1.32 times the cation's usual distance to its three nearest anions, and their means are over the cations. The mean bond length averages each kind of bond's median. The formation energy is from the elements' crystals and molecules, whose runs had their own cutoff and k-meshes, with no correction. The electrons' responses are plain r²SCAN's. The spectrum is of independent electrons on a finer mesh, with the empty bands raised by HSE06's shift. Tauc's line is fitted where α is 30,000 to 200,000 per cm, and no gap is given where it ends well below the cells' lowest transitions. The index is at 633 nm, from ε∞ in a finite field, with that spectrum's dispersion.", "check_against_measurements": {"summary": "Against measurements on dense films and bulk glasses of oxides and oxynitrides, this method's mean error, and its root-mean-square error in a change, were: density 1% low and 5% (45 cases); Young's modulus 18% low and 21% (29 cases); index 1% high and 3% (34 cases); dielectric constant κ 3% low and 37% (76 cases); Tauc gap 13% low and 23% (31 cases, and 1 with no value). Over amorphous materials of all sorts, they were 1% high and 2% for 50 bond lengths, and 1% high and 13% for 53 coordination numbers. No formation energy or thermal conductivity was compared.", "properties": {"density": {"bar": "met", "least_change_taken_as_resolved": "12%"}, "Young's modulus": {"bar": "missed, with an error in a change of 21% (23% among films), against a bar of 11% and 64% for predicting no change", "least_change_taken_as_resolved": "26%"}, "refractive index": {"bar": "missed, with an error in a change of 4.1% among films, against a bar of 3.5% and 19% for predicting no change", "least_change_taken_as_resolved": "7%"}, "dielectric constant κ": {"bar": "missed, with an error in a change of 37% (45% among films), against a bar of 15% and 90% for predicting no change", "least_change_taken_as_resolved": "57%"}, "Tauc gap": {"bar": "missed, with an error in a change of 23%, against a bar of 9% and 39% for predicting no change", "least_change_taken_as_resolved": "26%"}, "mean bond length": {"bar": "missed, with an error in a change of 2.7% among films, against a bar of 2% and 22% for predicting no change", "least_change_taken_as_resolved": "4%"}, "mean coordination number": {"bar": "missed, with an error in a change of 13% (15% among films), against a bar of 10% and 69% for predicting no change", "least_change_taken_as_resolved": "17%"}}}, "atoms_in_the_cell": {"Al": 8, "Hf": 27, "O": 66}, "density_g_per_cm3": 8.498, "youngs_modulus_gpa": 150.32, "mean_coordination": 6.029, "mean_bond_length_angstrom": 2.064, "formation_energy_ev_per_atom": -3.616, "static_dielectric_constant": 16.677, "refractive_index": 2.032, "tauc_gap_ev": 5.482, "bulk_modulus_gpa": 135.194, "shear_modulus_gpa": 57.169, "electronic_dielectric_constant": 4.017, "hse06_gap_between_levels_at_gamma_ev": 5.318, "failures": [], "structure_from_the_learned_potential": {"cubic_cell_side_angstrom": 10.613, "positions_angstrom": {"Al": [[0.378, 4.123, 9.399], [3.606, 7.213, 0.901], [7.466, 1.123, 7.004], [4.328, 0.53, 7.675], [5.004, 1.593, 3.837], [5.648, 3.366, 6.623], [10.174, 0.852, 8.76], [3.089, 4.319, 7.539]], "Hf": [[4.056, 7.518, 6.903], [5.363, 4.508, 9.989], [1.974, 0.179, 2.774], [9.348, 3.692, 6.22], [6.894, 9.015, 4.94], [2.003, 2.962, 4.553], [5.705, 9.79, 2.145], [1.363, 10.136, 6.686], [2.926, 4.56, 1.627], [9.828, 1.047, 4.265], [6.844, 3.528, 2.879], [2.068, 1.979, 9.914], [8.926, 8.776, 7.619], [4.892, 1.511, 0.407], [8.043, 0.237, 10.607], [9.478, 6.804, 5.138], [10.078, 3.122, 1.625], [7.25, 5.864, 7.338], [10.369, 6.228, 0.821], [0.791, 6.807, 7.665], [6.797, 6.704, 2.176], [8.191, 3.335, 9.459], [9.411, 8.807, 2.538], [2.081, 7.041, 3.51], [5.764, 8.616, 9.478], [4.497, 5.148, 4.404], [1.189, 9.367, 10.278]], "O": [[1.883, 3.508, 8.508], [5.941, 1.827, 2.227], [0.238, 8.486, 8.727], [1.746, 0.538, 0.726], [5.205, 8.441, 5.712], [5.429, 7.852, 0.779], [6.41, 5.38, 3.661], [3.857, 1.157, 9.292], [2.491, 8.889, 3.019], [8.728, 9.979, 4.263], [5.84, 8.193, 3.217], [8.113, 7.552, 3.697], [7.346, 3.613, 7.306], [0.314, 2.645, 5.503], [10.419, 8.212, 6.228], [10.083, 4.934, 2.351], [0.647, 5.891, 9.527], [5.821, 0.025, 4.021], [5.702, 1.541, 7.068], [7.13, 5.115, 9.289], [5.962, 10.441, 0.007], [3.724, 3.125, 0.3], [6.26, 2.668, 10.06], [8.28, 5.195, 5.532], [7.441, 10.02, 6.713], [8.709, 2.69, 3.211], [0.081, 7.428, 3.595], [4.359, 3.759, 2.869], [0.816, 2.202, 2.961], [0.999, 0.128, 4.782], [8.521, 1.841, 5.773], [2.975, 0.638, 6.614], [5.822, 2.942, 4.749], [9.857, 10.394, 10.157], [1.798, 6.383, 1.507], [3.886, 5.654, 0.083], [8.28, 1.334, 8.655], [3.236, 1.48, 3.9], [4.626, 9.441, 8.116], [3.956, 6.365, 2.554], [7.68, 9.066, 9.289], [0.212, 5.525, 6.071], [2.95, 8.438, 10.451], [7.766, 7.632, 6.213], [3.299, 6.662, 5.093], [5.634, 6.985, 8.295], [5.529, 5.28, 6.199], [8.539, 7.09, 1.256], [4.676, 3.891, 8.179], [9.718, 3.922, 8.109], [6.555, 4.756, 1.246], [2.726, 5.999, 7.667], [10.014, 0.002, 7.221], [0.135, 8.296, 0.992], [10.608, 2.292, 9.696], [1.314, 3.661, 0.616], [9.508, 4.429, 10.589], [8.468, 2.121, 0.631], [3.405, 3.753, 5.855], [1.364, 0.354, 8.742], [7.751, 9.8, 1.7], [2.242, 8.376, 7.002], [10.477, 10.529, 2.528], [2.124, 4.727, 3.608], [9.073, 6.693, 7.954], [4.017, 0.185, 1.778]]}}, "structure_relaxed_by_dft": {"cubic_cell_side_angstrom": 10.598, "positions_angstrom": {"Al": [[0.378, 4.116, 9.393], [3.603, 7.204, 0.909], [7.436, 1.116, 6.994], [4.302, 0.53, 7.656], [5.001, 1.596, 3.838], [5.635, 3.366, 6.614], [10.152, 0.854, 8.737], [3.087, 4.299, 7.537]], "Hf": [[4.047, 7.488, 6.903], [5.377, 4.529, 9.966], [1.978, 0.19, 2.77], [9.311, 3.678, 6.208], [6.879, 8.997, 4.936], [1.99, 2.934, 4.577], [5.704, 9.811, 2.153], [1.343, 10.108, 6.673], [2.936, 4.542, 1.614], [9.794, 1.041, 4.267], [6.811, 3.534, 2.853], [2.057, 1.972, 9.901], [8.91, 8.77, 7.617], [4.886, 1.523, 0.396], [8.028, 0.223, 10.584], [9.461, 6.799, 5.128], [10.068, 3.106, 1.64], [7.238, 5.862, 7.326], [10.359, 6.218, 0.828], [0.79, 6.79, 7.646], [6.779, 6.71, 2.183], [8.194, 3.322, 9.453], [9.407, 8.8, 2.54], [2.08, 7.02, 3.506], [5.728, 8.61, 9.472], [4.483, 5.13, 4.396], [1.191, 9.354, 10.25]], "O": [[1.873, 3.499, 8.495], [5.957, 1.784, 2.226], [0.247, 8.485, 8.687], [1.726, 0.528, 0.72], [5.204, 8.389, 5.704], [5.424, 7.833, 0.782], [6.407, 5.376, 3.654], [3.85, 1.16, 9.271], [2.472, 8.871, 2.993], [8.727, 9.942, 4.269], [5.828, 8.205, 3.211], [8.09, 7.544, 3.696], [7.336, 3.609, 7.293], [0.286, 2.624, 5.502], [10.409, 8.212, 6.207], [10.08, 4.926, 2.367], [0.647, 5.886, 9.516], [5.813, 0.033, 4.046], [5.68, 1.541, 7.065], [7.15, 5.109, 9.268], [5.945, 10.428, 10.596], [3.706, 3.119, 0.29], [6.259, 2.682, 10.058], [8.26, 5.194, 5.522], [7.416, 10.001, 6.713], [8.697, 2.687, 3.214], [0.08, 7.424, 3.583], [4.428, 3.756, 2.819], [0.847, 2.21, 2.958], [1.0, 0.135, 4.764], [8.473, 1.834, 5.758], [2.948, 0.65, 6.597], [5.804, 2.951, 4.748], [9.838, 10.366, 10.118], [1.799, 6.364, 1.509], [3.883, 5.645, 0.09], [8.255, 1.33, 8.636], [3.237, 1.491, 3.897], [4.605, 9.425, 8.09], [3.958, 6.359, 2.555], [7.651, 9.04, 9.275], [0.218, 5.517, 6.045], [2.96, 8.422, 10.425], [7.763, 7.626, 6.218], [3.283, 6.645, 5.09], [5.618, 6.957, 8.309], [5.518, 5.286, 6.188], [8.538, 7.08, 1.268], [4.682, 3.893, 8.166], [9.707, 3.919, 8.095], [6.558, 4.766, 1.229], [2.722, 5.978, 7.659], [9.987, 0.015, 7.194], [0.143, 8.296, 0.986], [10.578, 2.288, 9.681], [1.313, 3.654, 0.611], [9.508, 4.416, 10.59], [8.464, 2.104, 0.635], [3.408, 3.739, 5.858], [1.355, 0.354, 8.72], [7.744, 9.783, 1.699], [2.241, 8.358, 6.986], [10.441, 10.549, 2.516], [2.192, 4.693, 3.613], [9.083, 6.68, 7.927], [3.998, 0.212, 1.785]]}}, "run_times": ["melt and quench on the learned potential PET-MAD-S 1.6 (with VASP's single points, to correct its pressure), 5 runs (96 to 104 atoms): 5,261 to 7,841 s each on 4 vCPUs (AMD EPYC).", "r²SCAN+rVV10 relaxation in VASP, 6 runs (96 to 104 atoms): 256 to 1,187 s each on 16 vCPUs (AMD EPYC, Intel Xeon).", "r²SCAN response to a field in VASP, 4 runs (96 to 101 atoms): 725 to 1,864 s each on 16 vCPUs (AMD EPYC, Intel Xeon).", "r²SCAN+rVV10 force constants in VASP, 4 runs (96 to 101 atoms): 453 to 807 s each on 16 vCPUs (AMD EPYC, Intel Xeon).", "r²SCAN+rVV10 elastic constants in VASP, 5 runs (96 to 104 atoms): 769 to 1,351 s each on 16 vCPUs (AMD EPYC, Intel Xeon).", "HSE06 levels in VASP, 4 runs (96 to 101 atoms): 159 to 377 s each on 16 vCPUs (AMD EPYC, Intel Xeon).", "r²SCAN optical spectrum in VASP, 4 runs (96 to 101 atoms): 460 to 666 s each on 16 vCPUs (Intel Xeon).", "melt and quench on the learned potential PET-MAD-S 1.6 (96 atoms): 6,806 s on 4 vCPUs (AMD EPYC).", "r²SCAN+rVV10 elastic constants in VASP, with no result: 979 s on 16 vCPUs (AMD EPYC)."]}